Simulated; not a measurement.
{"material": "NbS on AlGaN₂(000-1)", "family": "contacts to nitride semiconductors", "design": {"semiconductor": "AlGaN2", "face": "(000-1)", "contact": "NbS"}, "name": "NbS on AlGaN₂(000-1)", "semiconductor": "AlGaN2", "semiconductor_face": "(000-1)", "contact": "NbS", "contact_structure": "relaxed from COD 1539266", "contact_space_group": "P6_3/mmc", "spin": "none, so any magnetic order is left out", "terminating_element": null, "segregated_element": null, "method": "Periodic cells of alternating semiconductor and contact, each with two interfaces and its own orientation of the contact, which takes the strain. The learned potential PET-MAD chose each cell's endings and arrangement. Our DFT code then relaxed all but the semiconductor's middle in r²SCAN (PAW, 480 eV). A barrier joins r²SCAN's Fermi level to the bulk's HSE06 band edges through the electrostatic potential in that middle, with spin–orbit coupling in the valence edge. It is the named face's, and the interface energy is the mean of that face's and the opposite one's. The interface energy is against the bulk semiconductor and the strained contact, whose strain energy is the learned potential's, at the chemical potentials given, which are in the middle of any range that is left free, and against the pure element for any added atoms. That with no reservoir has each cell at the potentials that favour it least, of those that the two crystals allow with the difference between the two mixed elements held as given. A relaxation has settled once its forces are under 0.12 eV/Å and the next step promises under 0.03 eV, or once they are under 0.35 eV/Å and two steps have gained under 0.03 eV.", "check_against_measurements": {"summary": "This method failed its comparison with measurements on such contacts. Against published electron barriers of 13 contacts on GaN and AlN, it was 1.16 eV off (root mean square), though studies of n-type and p-type layers differ by more than that among themselves. Within one study, the difference between two contacts was 1.00 eV off, which is worse than the 0.42 eV of predicting none. AlGaN₂, BN, most compounds and interface energies are unchecked. That comparison came before the search was made to favour stoichiometric faces, and a rerun of most of its cases was still worse than predicting none. The calculated gaps of GaN and AlN are 3.15 and 5.61 eV, against a measured 3.43 (Liu et al., MRS Proceedings) and 6.02 (Physical Review B 82, 075208, 2010). So these values are this method's, and aren't known to be a real contact's.", "properties": {}}, "notes": ["with one cell, the barrier is that of the arrangement found, and another search could give a different one", "across this face the ordered alloy is a stack of pure planes, and each face is tried with only three of its four endings, so which parent compound's layer the contact meets, and a surplus of up to a plane, needn't be a preference", "on this polar face the barrier is rough, as the potential's slope in the semiconductor's middle is followed in a straight line to the face", "every interface is clean and at 0 K; the search lets the outer 3 to 4 Å of each crystal mix, which for a reactive metal can take up most or all of the contact, as that may be only 11 Å thick", "the search is short and can miss the lowest arrangement, and the barriers have no image lowering or band bending", "the k-mesh is shifted to leave out the zone's centre, so states at a band's very edge aren't sampled; a negative barrier means that the Fermi level lies in the band, and its size is rough", "VASP supplied the band edges' small steps from the k-mesh to the true extrema, and the spin–orbit shift", "the two mixed elements' chemical potentials differ as the energies of formation of AlN and GaN do, or as nearly as the contact allows", "in choosing the cells, any more or less N than a stoichiometric face has was priced at whichever end of the semiconductor's range of chemical potentials favours it least", "AlGaN₂ is an ordered crystal, which stands for the alloy with equal parts", "the search could add or remove outer atoms, so the element that meets the contact needn't be the one that usually ends this face"], "electron_barrier_eV": 1.97, "hole_barrier_eV": 2.21, "hse06_band_gap_eV": 4.18, "interface_energy_J_per_m2": 1.17, "interface_energy_with_no_reservoir_J_per_m2": 1.84, "values_are": "means over the cells", "cells_without_a_result": 0, "barrier_standard_error_eV": 0.27, "barrier_standard_error_is": "from the 0.27 eV by which such a contact's cells usually scatter", "chemical_potentials_against_the_elements_eV": {"Al": -2.6, "Ga": -0.65, "N": -0.65, "Nb": -1.07, "S": -1.07}, "cells": [{"contact_face": "(0001)", "contact_strains_percent": [-4.6, -4.6], "area_angstrom2": 25.7, "formula": "Al15Ga12N27Nb13S15", "electron_barrier_eV": 1.97, "hole_barrier_eV": 2.21, "interface_energy_J_per_m2": 1.17, "rough_electron_barrier_at_the_opposite_face_eV": -0.27, "k_mesh": [6, 6, 1], "largest_force_eV_per_angstrom": 0.032, "relaxation_settled": true, "thickest_mixed_layer_angstrom": 0.0, "contact_atoms": 28, "contact_atoms_over_3.6_angstrom_from_the_semiconductors": 21, "structure_from_the_learned_potential": {"lattice_angstrom": [[4.718, 2.724, 0.0], [-4.718, 2.724, 0.0], [-0.004, -0.006, 40.207]], "species": ["Nb", "Nb", "Nb", "S", "S", "S", "Al", "Al", "Al", "N", "N", "N", "Ga", "Ga", "Ga", "N", "N", "N", "Al", "Al", "Al", "N", "N", "N", "Ga", "Ga", "Ga", "N", "N", "N", "Al", "Al", "Al", "N", "N", "N", "Ga", "Ga", "Ga", "N", "N", "N", "Al", "Al", "Al", "N", "N", "N", "Ga", "Ga", "Ga", "N", "N", "N", "Al", "Al", "Al", "N", "N", "N", "Nb", "S", "S", "S", "Nb", "Nb", "Nb", "S", "S", "S", "Nb", "Nb", "Nb", "S", "S", "S", "Nb", "Nb", "Nb", "S", "S", "S"], "cartesian_positions_angstrom": [[-1.564, 4.545, -14.367], [0.009, 1.821, -14.367], [-3.137, 1.821, -14.367], [1.582, 2.727, -12.739], [-4.709, 2.727, -12.739], [-1.564, 2.727, -12.739], [1.575, 2.721, -10.422], [-1.57, 2.721, -10.422], [0.003, -0.002, -10.422], [-1.571, 0.905, -9.927], [1.575, 0.905, -9.927], [0.002, 3.63, -9.927], [-1.571, 0.906, -7.901], [1.574, 0.906, -7.901], [0.001, 3.63, -7.901], [1.574, 2.722, -7.292], [-1.572, 2.722, -7.292], [0.001, -0.002, -7.292], [-1.571, 2.723, -5.367], [0.002, -0.001, -5.367], [1.574, 2.723, -5.367], [-3.145, 3.63, -4.83], [-1.572, 0.906, -4.83], [0.001, 3.63, -4.83], [-3.145, 3.632, -2.846], [-1.573, 0.908, -2.846], [0.0, 3.632, -2.846], [-1.573, 2.724, -2.178], [0.0, 0.0, -2.178], [1.573, 2.724, -2.178], [-1.573, 2.724, -0.286], [0.0, 0.0, -0.286], [1.573, 2.724, -0.286], [-3.145, 3.632, 0.286], [-1.573, 0.908, 0.286], [0.0, 3.632, 0.286], [-3.145, 3.632, 2.252], [-1.573, 0.908, 2.252], [0.0, 3.632, 2.252], [-1.573, 2.724, 2.919], [0.0, 0.0, 2.919], [1.573, 2.724, 2.919], [-1.572, 2.724, 4.804], [0.002, 0.001, 4.803], [1.573, 2.725, 4.803], [-3.142, 3.634, 5.394], [-1.572, 0.905, 5.394], [-0.002, 3.634, 5.394], [1.583, 0.916, 7.34], [-0.01, 3.64, 7.34], [3.146, 3.621, 7.34], [-1.573, 2.704, 8.026], [1.553, 2.737, 8.026], [0.019, 0.013, 8.027], [-1.572, 2.608, 9.89], [1.472, 2.786, 9.892], [0.102, 0.062, 9.893], [3.146, 3.518, 10.519], [-0.101, 3.692, 10.52], [1.674, 0.968, 10.522], [-1.572, 4.538, 11.845], [1.548, 2.742, 13.476], [0.025, 0.019, 13.476], [-1.573, 2.698, 13.477], [3.15, 1.818, 15.114], [-0.0, 1.823, 15.114], [-3.146, 1.819, 15.113], [1.576, 0.911, 16.96], [-1.571, 0.909, 16.959], [0.001, 3.635, 16.96], [3.149, 1.819, 18.688], [0.002, 1.82, 18.689], [-3.144, 1.818, 18.689], [-1.569, 2.726, 20.461], [0.003, 0.001, 20.461], [1.577, 2.725, 20.461], [3.148, 1.817, 22.242], [0.003, 1.817, 22.24], [-3.142, 1.817, 22.24], [1.576, 0.908, 23.962], [-1.569, 0.908, 23.962], [0.004, 3.632, 23.962]]}, "structure_relaxed_in_r2scan": {"lattice_angstrom": [[4.718, 2.724, 0.0], [-4.718, 2.724, 0.0], [0.001, 0.001, 40.09]], "species": ["Nb", "Nb", "Nb", "S", "S", "S", "Al", "Al", "Al", "N", "N", "N", "Ga", "Ga", "Ga", "N", "N", "N", "Al", "Al", "Al", "N", "N", "N", "Ga", "Ga", "Ga", "N", "N", "N", "Al", "Al", "Al", "N", "N", "N", "Ga", "Ga", "Ga", "N", "N", "N", "Al", "Al", "Al", "N", "N", "N", "Ga", "Ga", "Ga", "N", "N", "N", "Al", "Al", "Al", "N", "N", "N", "Nb", "S", "S", "S", "Nb", "Nb", "Nb", "S", "S", "S", "Nb", "Nb", "Nb", "S", "S", "S", "Nb", "Nb", "Nb", "S", "S", "S"], "cartesian_positions_angstrom": [[-1.572, 4.549, -14.387], [-0.0, 1.829, -14.385], [-3.143, 1.829, -14.385], [1.574, 2.731, -12.749], [-4.718, 2.731, -12.749], [-1.572, 2.73, -12.748], [1.573, 2.724, -10.462], [-1.572, 2.723, -10.461], [0.0, 0.0, -10.462], [-1.573, 0.907, -9.907], [1.574, 0.908, -9.907], [0.001, 3.632, -9.907], [-1.572, 0.908, -7.928], [1.573, 0.908, -7.928], [0.001, 3.632, -7.928], [1.573, 2.724, -7.28], [-1.572, 2.724, -7.28], [0.001, -0.0, -7.28], [-1.572, 2.724, -5.376], [0.0, -0.0, -5.376], [1.573, 2.724, -5.376], [-3.145, 3.632, -4.818], [-1.572, 0.908, -4.818], [0.0, 3.632, -4.818], [-3.145, 3.632, -2.846], [-1.573, 0.908, -2.846], [0.0, 3.632, -2.846], [-1.573, 2.724, -2.178], [0.0, 0.0, -2.178], [1.573, 2.724, -2.178], [-1.573, 2.724, -0.286], [0.0, 0.0, -0.286], [1.573, 2.724, -0.286], [-3.145, 3.632, 0.286], [-1.573, 0.908, 0.286], [0.0, 3.632, 0.286], [-3.145, 3.632, 2.252], [-1.573, 0.908, 2.252], [0.0, 3.632, 2.252], [-1.573, 2.724, 2.919], [0.0, 0.0, 2.919], [1.573, 2.724, 2.919], [-1.572, 2.723, 4.822], [0.001, 0.001, 4.822], [1.572, 2.724, 4.822], [-3.142, 3.633, 5.381], [-1.573, 0.904, 5.381], [-0.003, 3.634, 5.381], [1.585, 0.914, 7.356], [-0.011, 3.638, 7.356], [3.146, 3.619, 7.355], [-1.572, 2.701, 8.0], [1.555, 2.735, 7.999], [0.019, 0.011, 7.999], [-1.572, 2.62, 9.906], [1.48, 2.776, 9.903], [0.094, 0.052, 9.903], [3.146, 3.522, 10.484], [-0.095, 3.687, 10.477], [1.669, 0.963, 10.477], [-1.572, 4.55, 11.893], [1.549, 2.735, 13.51], [0.026, 0.011, 13.51], [-1.571, 2.699, 13.51], [3.146, 1.817, 15.178], [0.002, 1.826, 15.18], [-3.144, 1.826, 15.18], [1.58, 0.911, 16.96], [-1.571, 0.902, 16.963], [-0.004, 3.635, 16.96], [3.147, 1.818, 18.701], [0.008, 1.826, 18.685], [-3.15, 1.826, 18.685], [-1.571, 2.731, 20.428], [0.003, 0.009, 20.426], [1.573, 2.733, 20.426], [3.147, 1.825, 22.166], [-0.002, 1.816, 22.169], [-3.141, 1.817, 22.169], [1.576, 0.909, 23.891], [-1.571, 0.907, 23.892], [0.0, 3.633, 23.891]]}}], "notes_on_the_results": {"notes": ["the search could add or remove atoms at the chemical potentials given, as if from a reservoir, and the interface energy includes what that gained; had the two crystals been their only source, with pure elements left over or the alloy's proportions shifted, the same cells would give 1.84 J/m², or less if those elements reacted in turn"]}, "run_times": ["structure search with the learned potential PET-MAD, 2 runs (82 to 191 atoms): 505 to 755 s each on 16 vCPUs (AMD EPYC, Intel Xeon).", "r²SCAN relaxation in our DFT code (82 atoms): 254 s on 16 vCPUs (Intel Xeon).", "r²SCAN single point in our DFT code (82 atoms): 326 s on 16 vCPUs (Intel Xeon)."]}